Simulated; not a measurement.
{"formula": "K3PrTb2Se6", "space_group": "C2/m", "property": "relaxed structure and formation energy", "method": {"name": "r²SCAN+rVV10", "program": "our DFT code"}, "notes": ["A learned potential took the relaxation's first steps, and DFT finished it. No distortion of lower symmetry was looked for, except any that an order of spins or orbitals brings, so the crystal may be unstable against one.", "The hull is built from a list of measured and predicted phases of these elements, in the same method. Most of those were relaxed by a learned potential and then loosely by DFT, which in a few left the potential's cell as it was.", "A label such as K1 counts that element's sites, in the structure's order.", "The formation energy is relative to bcc K, double hcp Pr, hcp Tb (taken without spin, though weak 5d moments would lower that metal by about 20 meV per atom in r²SCAN with 4f frozen) and trigonal Se.", "Our list of phases has no other structure of this formula, so none was compared.", "Pr and Tb are calculated as trivalent, with their 4f electrons held in the core, so those moments and levels are left out. Their PAW files are pslibrary's, regenerated with an added f projector that was set by agreement with VASP.", "Holding 4f in the core leaves false steps in formation energy from one lanthanide to the next. The energy above the hull mostly cancels these steps. A frozen 4f shell overstates the lanthanides' contraction. In our r²SCAN tests against measured cells, insulators' volumes were typically 2% too large with Pr or Nd and 1 to 2% too small with Dy to Tm, against 0.5% too large with Y, La or Lu.", "The gap in r²SCAN+rVV10 is usually too narrow, but the 4f levels that are left out, above all Pr's and Tb's, can really lie inside a wide gap, and make the real one narrower still."], "structure": {"cell": {"a": 7.344, "b": 12.72, "c": 7.95, "beta": 107.95}, "sites": [["K", "2a", 0, 0, 0], ["K", "4g", 0, 0.3353, 0], ["Pr", "2d", 0, 0.5, 0.5], ["Tb", "4h", 0, 0.167, 0.5], ["Se", "4i", 0.2277, 0, 0.7105], ["Se", "8j", 0.2416, 0.3288, 0.7111]], "relaxed_in": "r²SCAN+rVV10", "before_relaxation": {"source": "a calculated one from the Alexandria database", "space_group": "C2/m", "cell": {"a": 7.415, "b": 12.846, "c": 8.086, "beta": 107.8}, "sites": [["K", "2a", 0, 0, 0], ["K", "4g", 0, 0.3347, 0], ["Pr", "2d", 0, 0.5, 0.5], ["Tb", "4h", 0, 0.1668, 0.5], ["Se", "4i", 0.2273, 0, 0.7077], ["Se", "8j", 0.2403, 0.3291, 0.7078]]}}, "values": {"formation_energy_eV_per_atom": -2.045, "energy_above_hull_meV_per_atom": 3, "band_gap_eV": 2.19, "gap_is_direct": false, "least_direct_gap_eV": 2.63, "density_g_per_cm3": 4.94, "volume_Å3_per_atom": 29.44, "magnetic_order_without_4f_moments": "none", "dimensions_of_bonding": 3, "is_polar": false, "nearest_neighbours_Å": {"Tb–Se": 2.89, "Pr–Se": 2.98, "K–Se": 3.24}, "neighbours": {"K1": "6 Se (2 at 3.24 and 4 at 3.31 Å) [KSe₆ octahedron, angles 79 to 101°]", "K2": "6 Se (2 at 3.25, 2 at 3.29 and 2 at 3.31 Å) [KSe₆ octahedron, angles 79 to 101°]", "Pr": "6 Se at 2.98 Å [PrSe₆ octahedron, angles 86 to 94°]", "Tb": "6 Se at 2.89 Å [TbSe₆ octahedron, angles 86 to 93°]", "Se1": "2 Tb at 2.89 Å, 1 Pr at 2.98 Å and 3 K (1 at 3.24 and 2 at 3.29 Å)", "Se2": "2 Tb at 2.89 Å, 1 Pr at 2.98 Å and 3 K (1 at 3.25 and 2 at 3.31 Å)"}, "lowest_mixture_of_other_formulas": [{"formula": "KTbSe2", "space_group": "R-3m", "share_of_atoms": 0.667, "formation_energy_eV_per_atom": -2.06, "structure_is_by_analogy": true}, {"formula": "KPrSe2", "space_group": "R-3m", "share_of_atoms": 0.333, "formation_energy_eV_per_atom": -2.027, "structure_is_by_analogy": true}], "energy_above_that_mixture_meV_per_atom": 3}, "notes_on_the_results": {"notes": ["Through its 6 Se, Pr shares edges with 6 Tb. Through its 6 Se, Tb shares edges with 3 Pr and 3 Tb. That count leaves out K.", "No moments survive from a start with parallel spins.", "The band gap is indirect, from Γ to the zone-boundary point k = (0, 1, 0). The least direct gap lies at a point near k = (0, 0.85, 0). Here k is in the reciprocal axes of the conventional cell."], "on_the_method": {"known_error": "On compounds with a large volume per atom in our tests, it missed measured formation enthalpies by 0.06 eV per atom and volumes by 1.7% on average. Its competing phases and elements may have used any of our builds. Put on one zero, their energies agreed within 0.13 meV per atom in nine of ten, but about one magnetic run in fifty ended in another state."}}, "run_times": {"relaxation_and_ground_state": ["The learned potential PET-OMat, first guess at the structure, which DFT may not use (12 atoms): 10 s on 4 vCPUs (Intel Xeon).", "Our DFT code, r²SCAN+rVV10 single point (12 atoms, 3×3×3 k-mesh, spin-polarised): 43 s on 4 vCPUs (Intel Xeon).", "Our DFT code, r²SCAN+rVV10 single point (12 atoms, 108 k-points): 12 s on 16 vCPUs (Intel Xeon).", "Our DFT code, r²SCAN+rVV10 relaxation (12 atoms, 3×3×3 k-mesh, 5 steps): 11 s on 16 vCPUs (Intel Xeon).", "Our DFT code, r²SCAN+rVV10 single point with band energies, 2 runs (12 atoms, 3×3×3 k-mesh): 10 s (bands at 47 k-points) and 17 s (bands at 69 k-points) on 16 vCPUs (Intel Xeon).", "Our DFT code, r²SCAN+rVV10 single point with band energies (12 atoms, 3×3×3 k-mesh, bands at 23 k-points): 24 s on 4 vCPUs (Intel Xeon).", "Together these used 18 vCPU-minutes."]}}